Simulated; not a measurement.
{"formula": "Bi2PdZrO6", "space_group": "C2", "property": "point defect", "of": {"defect": "interstitial O"}, "method": {"name": "r²SCAN supercell at one k-point, searched from several starting structures in PBEsol, corrected for its size, and set against HSE06's band edges", "program": "VASP 6.6.1, with our DFT code for the band edges and the permittivity, and pydefect 0.10.1 for the correction", "known_error": "This sort of defect wasn't checked systematically, but donors' levels deeper than 0.1 eV were 0.4 eV from measured ones on average, and anion vacancies' 0.6 eV, and localised holes were up to 0.8 eV too deep; formation energies were 0.5 eV off for Schottky and Frenkel pairs, nearly all in halides, and a like calculation of neutral oxygen vacancies was 0.8 eV off."}, "notes": ["Charges from 0 to −2 were calculated, in a supercell of 60 atoms whose images lie 10.0 Å apart. There, at one mean-value k-point, away from Γ, VASP relaxed nine defect structures with PBEsol, and then, with r²SCAN, the best at each charge that the defect held. A relaxation stops, often at its first step in the second functional, once it is predicted to gain under 4 meV more in the first or 8 meV in the second, and that gain is counted. One that runs out of steps may have up to 50 meV left. The size correction (after Kumagai and Oba) uses a static permittivity of 28 to 106 by axis.", "The remaining notes are on the crystal's structure and ground state.", "In our tests on compounds of Rh, Ir, Pd, Pt or Au with oxygen or a halogen, the gap in r²SCAN was typically 30 to 50% narrower than HSE06's, which may itself be too wide."], "caution": "Some of these results are doubtful; see the notes after them.", "values": {"host_band_gap_eV": 2.62, "stable_charges": [0, -1, -2], "further_charges_may_be_stable": true, "transition_levels": [{"charges": "0/-1", "above_valence_band_eV": null, "below_conduction_band_eV": null}, {"charges": "-1/-2", "above_valence_band_eV": 0.67, "below_conduction_band_eV": 1.95, "kind": "hole localised at the defect"}], "formation_energy_with_fermi_level_at_valence_band_top_eV": {"0": 2.32, "-1": 2.64, "-2": 3.31}, "formation_energy_with_fermi_level_in_mid_gap_eV": 0.69, "growth_for_these_energies": {"favours_the_defect": "most", "chemical_potentials_from_elements_at_0_K_eV": {"O": -1.1}, "in_equilibrium_with": ["the phases into which the crystal would decompose, in its place", "O₂ gas at 1000 K and 1 bar"]}, "opposite_growth": {"chemical_potentials_from_elements_at_0_K_eV": {"O": -1.28}, "in_equilibrium_with": ["the phases into which the crystal would decompose, in its place", "elemental Pd", "solid Bi₂PdO₄ from the Materials Project", "solid Bi₂O₃ from the Materials Project"], "adds_to_formation_energy_eV": 0.18}, "unpaired_electrons": {"0": 0, "-1": 1, "-2": 0}, "capture_of_a_carrier": {"charge_before": -1, "captures": "electron", "zero_phonon_line_eV": 1.95, "relaxation_energy_eV": 0.75, "mean_phonon_energy_meV": 42, "huang_rhys_factor": 17.7, "classical_barrier_to_nonradiative_capture_eV": 0.48, "emission_peak_if_radiative_eV": 1.2, "emission_width_at_300_K_eV": 0.51}}, "structure": {"cell": {"a": 10.788, "b": 5.558, "c": 5.013, "beta": 109.64}, "sites": [["Bi", "4c", 0.2418, 0, 0.7317], ["Pd", "2a", 0, 0.9525, 0], ["Zr", "2b", 0, 0.4407, 0.5], ["O", "4c", 0.0864, 0.6979, 0.3004], ["O", "4c", 0.0894, 0.1953, 0.3003], ["O", "4c", 0.181, 0.3901, 0.813]], "relaxed_in": "r²SCAN", "starting_structure": "a calculated one from the Alexandria database"}, "ground_state": {"method": "r²SCAN", "program": "our DFT code", "energy_above_hull_meV_per_atom": 109, "magnetic_order": "none"}, "notes_on_the_results": {"notes": ["Aligned by the mean electrostatic potential, HSE06's valence-band top lies 0.71 eV below r²SCAN's, and its conduction-band bottom 0.50 eV above r²SCAN's, whose gap is 1.41 eV with the supercell's settings. These values leave out spin–orbit coupling, which narrows the ground state's gap by 0.09 eV. Unless it is said below, a deep level stays put while those edges move, so its depth changes by that edge's shift.", "The level (0/−1) isn't settled, since if the localised hole comes out too deep, it comes out too near the valence band. The crossing (0/−2) doesn't depend on that, and lies 0.49 eV above the valence-band top. At the level (−1/−2) the hole is localised on a single Pd (one with 5 O neighbours). Its energy is taken from the orbital that it empties, in the distorted cell with that orbital filled, since r²SCAN would spread it out, and moves with the valence-band top from r²SCAN to HSE06.", "At a charge of −2, it has 1 Zr at 2.10 Å, 2 Bi at 2.18 Å, 2 O at 2.44 to 2.48 Å and 1 Pd at 2.48 Å. At a charge of 0, it has 1 O at 1.49 Å, and one O atom has moved 0.8 Å away from it. At a charge of −1 the defect has the localised hole. 57% of its orbital is on one Pd, with 18% on one O nearby. The Pd's 5 bonds to O, of 2.01 to 2.48 Å, change by between −0.29 and +0.01 Å.", "These energies put the crystal 109 meV per atom above its competing phases of other formulas, so it is taken as level with them, which narrows the chemical potentials' range or fixes them. From its element at 0 K, whatever else that would form, it costs 1.10 eV less.", "At a charge of −1 the defect can capture an electron from the conduction-band bottom, which frees 1.95 eV. The atoms then move, by 5.5 amu^½ Å in mass-weighted distance, and give 0.75 eV to phonons, so the emission peaks at 1.20 eV. Of that relaxation, 0.20 eV is the correction for the cell's size, mostly for the ions' polarisation beyond it. The motion and its forces are only those within the cell. By the forces that set off that motion, the phonons' mean energy is 42 meV, and so the Huang–Rhys factor is 18. That makes the band 0.42 eV wide at half its height in the cold, and 0.51 eV at 300 K. The two states' parabolas cross 0.48 eV up, which is the classical barrier to capture without light. Any error in HSE06's gap passes into these energies. Stiff modes rule the phonons' mean energy, so the Huang–Rhys factor is a lower bound. The electron is taken from its band's edge, though by this method it first traps itself in this crystal, by 0.43 eV, which would lower the zero-phonon line by as much. In our tests in GaN, this method's emission peaks were 0.15 to 0.9 eV too low.", "No run was made at a positive charge, since the search stops where PBEsol shows no level of the defect's own for more holes, so such a state isn't ruled out.", "By this method a hole also traps itself in the perfect crystal, by perhaps 0.19 eV, so no more than the rest of its depth binds it to the defect.", "These numbers aren't settled, and are only for information. Counted from the valence-band top, the runs put the level (0/−1) at 0.32 eV.", "O₂ is taken as no richer than at 1000 K and 1 bar, and all else is at 0 K. With the Fermi level less than 0.96 eV below the conduction-band bottom its energy is below zero, so it would form until it had pushed the Fermi level back. No growth is in equilibrium with so unstable a crystal. Its own atoms' chemical potentials are on average 0.11 eV higher than those that are used, and one element's may be many times that, which would shift the formation energies, but not the levels.", "The charge −1 is stable by only 0.17 eV, which is within this method's error, so it may not be stable at all. Only its likeliest places were calculated, so a lower one may have been missed. Only the nearest neighbours are listed, so longer bonds may be left out. In such a compound of Bi and Pd, HSE06's gap may be too wide as well as too narrow, and the levels' depths err with it. The edges' error also passes into the formation energies of charged states, and of those with a shallow or localised carrier."]}, "run_times": {"this_property": ["Our DFT code, r²SCAN single point (10 atoms, 72 k-points): 8 s on 4 vCPUs (Intel Xeon).", "Our DFT code, HSE06 single point with band energies (10 atoms, 135 k-points, bands at 6 k-points): 1.9 min on 16 vCPUs (AMD EPYC).", "Our DFT code, r²SCAN single point with band energies (10 atoms, 135 k-points, bands at 4 k-points): 17 s on 4 vCPUs (Intel Xeon).", "Our DFT code, r²SCAN DFPT Γ-point phonons, permittivity and Born charges with their ground state (10 atoms, 120 k-points, further k-points of its own for the field's response): 79 s on 16 vCPUs (AMD EPYC).", "Our DFT code, r²SCAN DFPT Γ-point phonons with their ground state (10 atoms, 480 k-points): 2.1 min on 16 vCPUs (Intel Xeon).", "pydefect, finite-size charge corrections, 14 runs: 2 to 4 s each on 4 vCPUs (AMD EPYC), summing to 43 s.", "Its runs, timed or not, include those on the perfect crystal, and any on an element, but not those behind its hull of competing phases."]}}